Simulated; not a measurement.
{"formula": "LaYMg17", "space_group": "R3m", "property": "relaxed structure and formation energy", "method": {"name": "r²SCAN", "program": "dft", "known_error": "On alloys and other crystals with few anions or none in our tests, it missed measured formation enthalpies by 0.05 eV per atom and volumes by 1.5% on average. Its competing phases and elements may have used any of our builds. Put on one zero, their energies agreed within 0.13 meV per atom in nine of ten, but about one magnetic run in fifty ended in another state."}, "notes": ["A learned potential took the relaxation's first steps, and DFT finished it. No distortion of lower symmetry was looked for, except any that an order of spins or orbitals brings, so the crystal may be unstable against one.", "The hull is built from a list of measured and predicted phases of these elements, in the same method. Most of those were relaxed by a learned potential and then loosely by DFT, which in a few left the potential's cell as it was.", "In our tests the cohesive energies of 22 transition metals missed by 0.4 eV per atom on average, and a compound carries its elements' errors in proportion.", "The states at the Fermi level are averaged over about 0.1 eV.", "A label such as Mg1 counts that element's sites, in the structure's order.", "The formation energy is relative to double hcp La, hcp Y (ferromagnetic in r²SCAN, unlike the real metal; the moments lower that metal by about 40 meV per Y atom) and hcp Mg.", "Our list of phases has no other structure of this formula, so none was compared."], "structure": {"cell": {"a": 10.257, "c": 15.218}, "sites": [["La", "3a", 0, 0, 0.0009], ["Y", "3a", 0, 0, 0.339], ["Mg", "3a", 0, 0, 0.5683], ["Mg", "3a", 0, 0, 0.7662], ["Mg", "9b", 0.1661, 0.8339, 0.1532], ["Mg", "9b", 0.1681, 0.8319, 0.5026], ["Mg", "9b", 0.1727, 0.8273, 0.8491], ["Mg", "18c", 0.0331, 0.3644, 0.335]], "relaxed_in": "r²SCAN", "before_relaxation": {"source": "a calculated one from the Alexandria database", "space_group": "R3m", "cell": {"a": 10.284, "c": 15.251}, "sites": [["La", "3a", 0, 0, 0], ["Y", "3a", 0, 0, 0.3395], ["Mg", "3a", 0, 0, 0.5683], ["Mg", "3a", 0, 0, 0.766], ["Mg", "9b", 0.1656, 0.8344, 0.153], ["Mg", "9b", 0.1684, 0.8316, 0.5027], ["Mg", "9b", 0.1736, 0.8264, 0.8493], ["Mg", "18c", 0.0323, 0.3638, 0.3351]]}}, "values": {"formation_energy_eV_per_atom": -0.06, "energy_above_hull_meV_per_atom": 9, "cohesive_energy_eV_per_atom": 2.01, "band_gap_eV": 0.0, "states_at_fermi_level_per_eV_per_atom": 0.4, "unenhanced_sommerfeld_coefficient_mJ_per_K2_per_mol_of_atoms": 0.94, "density_g_per_cm3": 2.3, "volume_Å3_per_atom": 24.32, "magnetic_order": "none", "dimensions_of_bonding": 3, "is_polar": true, "nearest_neighbours_Å": {"Mg–Mg": 2.94, "Y–Mg": 3.49, "La–Mg": 3.57}, "neighbours": {"La": "19 Mg at 3.57 to 3.97 Å", "Y": "19 Mg at 3.49 to 4.09 Å", "Mg1": "13 Mg at 3.01 to 3.44 Å and 1 Y at 3.49 Å", "Mg2": "13 Mg at 3.01 to 3.43 Å and 1 La at 3.57 Å", "Mg3": "9 Mg at 2.94 to 3.22 Å, 2 Y at 3.72 and 4.09 Å and 1 La at 3.75 Å", "Mg4": "10 Mg at 2.98 to 3.15 Å, 1 La at 3.86 Å and 1 Y at 3.89 Å [icosahedron]", "Mg5": "9 Mg at 2.94 to 3.32 Å, 1 Y at 3.72 Å and 2 La at 3.84 and 3.97 Å [distorted icosahedron]", "Mg6": "10 Mg at 2.98 to 3.44 Å, 1 Y at 3.58 Å and 1 La at 3.61 Å"}, "lowest_mixture_of_other_formulas": [{"formula": "LaMg12", "space_group": "I4/mmm", "share_of_atoms": 0.684, "formation_energy_eV_per_atom": -0.069, "structure_is_from": "the Materials Project"}, {"formula": "Y2Mg7", "space_group": "Cmcm", "share_of_atoms": 0.237, "formation_energy_eV_per_atom": -0.092, "structure_is_by_analogy": true}, {"formula": "Mg", "share_of_atoms": 0.079}], "energy_above_that_mixture_meV_per_atom": 9}, "notes_on_the_results": {"notes": ["The relaxed crystal is itself among the listed phases, one from Alexandria.", "No moments survive from a start with parallel spins."]}, "run_times": {"relaxation_and_ground_state": ["The learned potential PET-MAD, first guess at the structure, which DFT may not use (19 atoms): 11 s on 4 vCPUs (Intel Xeon).", "r²SCAN single point, 2 runs (19 atoms): 18 s (80 k-points, light settings) and 25 s (3×3×3 k-mesh, spin-polarised) on 4 vCPUs (AMD EPYC).", "r²SCAN single point, 2 runs (19 atoms): 12 s (200 k-points) and 13 s (80 k-points, spin-polarised, light settings) on 16 vCPUs (AMD EPYC).", "r²SCAN relaxation (19 atoms, 108 k-points, 4 steps): 15 s on 16 vCPUs (AMD EPYC).", "r²SCAN single point with band energies (19 atoms, 108 k-points, bands at 69 k-points): 20 s on 16 vCPUs (AMD EPYC).", "Together these used 20 vCPU-minutes."]}}